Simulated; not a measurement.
{"formula": "KCdF3", "space_group": "Pnma", "property": "surface energy and band edges", "of": {"face": "(0 0 1)", "termination": "2 F, with F at 0.77 Å beneath it as cut"}, "method": {"name": "r²SCAN on a slab, with HSE06 for the band edges that are marked so", "program": "dft", "known_error": "In our tests on ten faces, ionisation energies were on average 0.4 eV off in HSE06 and 0.8 in r²SCAN, and up to 1.1 and 1.7 too low (MgO), and seven faces' affinities 0.3 and 0.4 eV off on average, and up to 0.9 and 1.2; the surface energy is untested."}, "notes": ["The cut breaks 11.2 K–F (2.65 to 2.91 Å) and 7.5 Cd–F (2.23 Å) bonds per nm², for the two new faces together.", "The slab is bare and stoichiometric. A learned potential (PET-OMat) chose its cut and starting positions, from which r²SCAN relaxed it, with its middle held. A reconstruction may have been missed.", "The remaining notes are on the crystal's structure and ground state.", "The gap of a halide in r²SCAN is typically 25 to 35% too narrow, by our tests."], "values": {"surface_energy_J_per_m2": 0.52, "ionisation_energy_eV": 7.4, "electron_affinity_eV": 3.29, "ionisation_energy_hse06_eV": 8.35, "electron_affinity_hse06_eV": 2.93, "gap_at_face_eV": 4.11, "tensile_surface_stress_averaged_over_directions_N_per_m": 0.5, "outer_atoms_move_out_from_slab_middle_A": {"F": -0.3}}, "structure": {"cell": {"a": 6.178, "b": 8.632, "c": 6.064}, "sites": [["K", "4c", 0.0436, 0.25, 0.4894], ["Cd", "4a", 0, 0, 0], ["F", "4c", 0.4753, 0.25, 0.5798], ["F", "8d", 0.2088, 0.5422, 0.707]], "relaxed_in": "r²SCAN", "starting_structure": "a measured one from the Crystallography Open Database", "slab": {"atoms": 60, "thickness_A": 18.2, "surface_cell": {"a": 6.18, "b": 8.63, "gamma": 90.0}}}, "ground_state": {"method": "r²SCAN", "program": "dft", "energy_above_hull_meV_per_atom": 0, "magnetic_order": "none"}, "run_times": {"this_property": ["The learned potential PET-OMat, first guess at the structure, which DFT may not use (20 atoms): 9 s on 4 vCPUs (Intel Xeon).", "The learned potential PET-OMat, screening and relaxations of candidate slabs, 3 runs (at most 128 atoms): from 2.0 min (1 face) to 11 min (12 faces) on 16 vCPUs (AMD EPYC), summing to 16 min.", "r²SCAN single point, 6 runs (cell with vacuum): from 10 s (40 atoms, 12 k-points) to 71 s (60 atoms, 16 k-points) on 16 vCPUs, summing to 3.6 min.", "r²SCAN single point, 7 runs: from 16 s (20 atoms, 48 k-points) to 73 s (40 atoms, 12 k-points, cell with vacuum) on 4 vCPUs (Intel Xeon), summing to 3.6 min.", "r²SCAN relaxation in a fixed cell, 6 runs (cell with vacuum): from 14 s (60 atoms, 6 k-points, 5 steps) to 73 s (60 atoms, 9 k-points, 7 steps) on 16 vCPUs, summing to 3.1 min.", "r²SCAN single point with band energies, 3 runs (60 atoms, bands at 16 k-points, cell with vacuum): from 33 s (12 k-points) to 97 s (16 k-points) on 16 vCPUs, summing to 2.8 min.", "r²SCAN single point with band energies, 2 runs (20 atoms, bands at 1 k-point): 10 s (3×3×3 k-mesh) and 12 s (24 k-points) on 4 vCPUs (Intel Xeon).", "HSE06 single point with band energies (20 atoms, 3×3×3 k-mesh, bands at 3 k-points): 30 s on 16 vCPUs (Intel Xeon).", "HSE06 single point, 3 runs (40 atoms, 4 k-points, cell with vacuum): 23 s to 1.9 min each on 16 vCPUs, summing to 3.2 min.", "Together these used 7.9 vCPU-hours.", "These runs were for 3 cuts of its faces together."]}}